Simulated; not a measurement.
{"formula": "Nb2Mn5AlB2", "space_group": "P4/mbm", "property": "Bader charges", "method": {"name": "r²SCAN, with Bader's analysis of the density", "program": "our DFT code", "known_error": "In our tests on over 100 crystals, our DFT code's and VASP's mean charges of an element differed by 0.01 e in the median, and by about 0.3 e at most, in perchlorates, where our DFT code's match a calculation with all the electrons."}, "notes": ["Sites are numbered by element in the order of the structure's list, and are given only where an element's atoms differ by 0.05 e or more.", "A Bader charge is not an oxidation state: in a salt it's usually smaller, and in an alloy it also counts how the atoms share the space.", "Our own script averages the atoms' charges, and gives any maximum of the density on a bond between two like atoms of a non-metal or metalloid to those atoms.", "Electrons between the atoms, as in an electride, count as an atom's unless the density has a maximum there.", "The remaining notes are on the crystal's structure and ground state.", "r²SCAN can give a metal moments that are too large, or that the real one lacks, and can choose the wrong order."], "caution": "The crystal's structure or ground state is in some doubt; see the notes after the results.", "structure": {"cell": {"a": 8.629, "c": 3.17}, "sites": [["Nb", "4g", 0.1754, 0.6754, 0], ["Mn", "2c", 0, 0.5, 0.5], ["Mn", "8j", 0.068, 0.222, 0.5], ["Al", "2a", 0, 0, 0], ["B", "4g", 0.3811, 0.8811, 0]], "relaxed_in": "r²SCAN", "starting_structure": "a calculated one from the Alexandria database"}, "values": {"mean_charges_e": {"Nb": 1.07, "Mn": -0.16, "Al": 0.85, "B": -1.1}, "charges_of_unlike_sites_e": {"Mn1": 0.06, "Mn2": -0.21}, "mean_basin_volumes_Å3": {"Nb": 13.6, "Mn": 12.3, "Al": 10.1, "B": 9.6}}, "ground_state": {"method": "r²SCAN", "program": "our DFT code", "energy_above_hull_meV_per_atom": 101, "magnetic_order": "ferrimagnetic", "kind_of_order_is_decided_in_this_method": false}, "notes_on_the_results": {"notes": ["The remaining notes are on the crystal's structure and ground state.", "The magnetic order is undecided, since the lowest states are too close to rank with confidence."]}, "run_times": {"this_property": ["Our DFT code, r²SCAN single point with Bader charges (20 atoms, 352 k-points, spin-polarised): 2.0 min on 16 vCPUs (Intel Xeon)."]}}